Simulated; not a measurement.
{"formula": "Ba2YCu3O7", "space_group": "Pmmm", "property": "the phonon spectrum, its stability, and the vibrational entropy and zero-point energy", "method": {"name": "harmonic phonons, starting from the crystal as relaxed in r²SCAN+U (U = 3 eV on Cu)", "program": "dft", "settings": {"functional": "PBEsol"}, "run_in": "PBEsol", "as_run": ["The crystal was first relaxed again in that method, from 13.34 to 12.92 Å³ per atom. There it has lost its moments, so these are the phonons of another electronic state."], "by_quantity": ["standard entropy: PBEsol, harmonic, at 298 K, on the crystal relaxed again in that", "heat capacity: PBEsol, harmonic, at constant volume, at 298 K, on the crystal relaxed again in that", "highest phonon at Γ without LO–TO splitting: PBEsol, harmonic, on the crystal relaxed again in that"], "in_general": "Force constants come from frozen waves, after relaxing the crystal again if the functional is another, and the LO–TO splitting from Born charges. Anharmonicity is left out, so a structure that heat keeps stable can have imaginary modes. Soft modes depend strongly on the cell, and therefore on the functional. Nine in ten simple crystals' entropies lie within 6% of measured ones (76 tests; CRC Handbook; Robie and Hemingway, 1995). The DFT code gives the forces and Born charges. Our own scripts find the force constants and frequencies at the calculated wavevectors. phonopy interpolates between them, and the scripts sum over its modes.", "caveats": ["Those differ slightly, which adds to the error of any difference between the runs, and can by itself fail a check."]}, "notes": ["Dispersion: every mode's frequency in cm⁻¹ along three lines from Γ, in the reciprocal axes of the conventional cell, up to the wave that doubles the primitive cell. A point with * is interpolated. On a superlattice under 10 Å across, a low mode with * can be off by half or more, as one was in HfVGe."], "structure": {"cell": {"a": 3.834, "b": 3.877, "c": 11.663}, "sites": [["Ba", "2q", 0, 0, 0.3157], ["Y", "1a", 0, 0, 0], ["Cu", "1h", 0.5, 0.5, 0.5], ["Cu", "2t", 0.5, 0.5, 0.144], ["O", "1d", 0.5, 0, 0.5], ["O", "2r", 0, 0.5, 0.1219], ["O", "2s", 0.5, 0, 0.1219], ["O", "2t", 0.5, 0.5, 0.3421]], "relaxed_in": "r²SCAN+U (U = 3 eV on Cu)", "starting_structure": "a measured one from the Crystallography Open Database"}, "values": {"has_no_imaginary_phonon_by_PBEsol": true, "lowest_optical_phonon_at_Γ_(negative_if_imaginary)_by_PBEsol_in_cm⁻¹": 62, "highest_phonon_at_Γ_without_the_LO_shift_by_PBEsol_in_cm⁻¹": 580, "lowest_phonon_among_the_waves_that_double_the_cell_(negative_if_imaginary)_by_PBEsol_in_cm⁻¹": 35, "most_imaginary_phonon_(negative_or_0_if_there_is_none)_by_PBEsol_in_cm⁻¹": 0, "top_of_the_phonon_spectrum_by_PBEsol_in_cm⁻¹": 580, "mean_phonon_frequency_by_PBEsol_in_cm⁻¹": 266, "ratio_of_the_lowest_phonon_gap's_upper_edge_to_its_lower_(1_if_there_is_no_gap)_by_PBEsol": 1, "zero-point_energy_by_PBEsol_in_meV_per_atom": 49.4, "vibrational_entropy_at_298_K_by_PBEsol_in_J/(K·mol_of_atoms)": 24.8, "harmonic_heat_capacity_at_298_K_by_PBEsol_in_J/(K·mol_of_atoms)": 21.3}, "notes_on_the_results": {"notes": ["Harmonic phonons with PBEsol, by frozen waves at 8 distinct wavevectors, interpolated by phonopy from a superlattice that is at least 7 Å across. The softest waves were calculated again with more k-points. The crystal was first relaxed again in that method, from 13.34 to 12.92 Å³ per atom. There it has lost its moments, so these are the phonons of another electronic state. The electrons are smeared by 0.15 eV, which weakens any anomaly that comes from the Fermi surface.", "Structure in PBEsol: {\"group\": \"Pmmm\", \"cell\": {\"a\": 3.784, \"b\": 3.861, \"c\": 11.501}, \"sites\": [[\"Ba\", \"2q\", 0, 0, 0.319], [\"Y\", \"1a\", 0, 0, 0], [\"Cu\", \"1h\", 0.5, 0.5, 0.5], [\"Cu\", \"2t\", 0.5, 0.5, 0.1487], [\"O\", \"1d\", 0.5, 0, 0.5], [\"O\", \"2r\", 0, 0.5, 0.122], [\"O\", \"2s\", 0.5, 0, 0.1234], [\"O\", \"2t\", 0.5, 0.5, 0.3385]]} Neighbours: Ba has 10 O at 2.71 to 2.98 Å. Y has 8 O (4 at 2.36 and 4 at 2.39 Å) [YO₈ cube]. Cu1 has 4 O (2 at 1.86 and 2 at 1.93 Å) [CuO₄ square]. Cu2 has 5 O (2 at 1.92, 2 at 1.95 and 1 at 2.18 Å) [CuO₅ square pyramid]. O1 has 2 Cu at 1.93 Å (180° apart) and 4 Ba at 2.81 Å. O2 and O3 have 2 Cu at 1.92 to 1.95 Å (162 to 163° apart), 2 Y at 2.36 to 2.39 Å and 2 Ba at 2.94 to 2.98 Å. O4 has 2 Cu at 1.86 and 2.18 Å (180° apart) and 4 Ba at 2.71 Å. The shortest Y–Cu distance is 3.20 Å, Ba–Cu 3.34 Å, Cu–Cu 3.42 Å, Ba–Y 3.67 Å, Ba–Ba 3.78 Å and Y–Y 3.78 Å.", "Stability: no mode is imaginary at the wavevectors that were calculated, and the interpolation finds none between them, though it can miss a weak instability to a uniform strain.", "At Γ the optical modes are at 62, 76, 76, 78, 112, 116, 116, 135, 136, 141, 144, 152, 152, 169, 174, 188, 210, 220, 226, 266, 286, 320, 332, 336, 338, 347, 353, 373, 399, 467, 489, 522, 526, 543, 575 and 580 cm⁻¹. No mode elsewhere is higher.", "On the zone's boundary, where a wave doubles the cell, the lowest mode at each point is 35 cm⁻¹ at q = (0, 0, 1/2), 82 cm⁻¹ at q = (1/2, 0, 1/2), 82 cm⁻¹ at q = (0, 1/2, 0), 82 cm⁻¹ at q = (0, 1/2, 1/2), 84 cm⁻¹ at q = (1/2, 1/2, 0), 86 cm⁻¹ at q = (1/2, 0, 0) and 92 cm⁻¹ at q = (1/2, 1/2, 1/2). The softest has 34% of its kinetic energy on Ba, 27% on Cu, 22% on Y and 18% on O, and moves the atoms mostly along a. Here q is in the reciprocal axes of the conventional cell.", "The spectrum has no gap wider than 6 cm⁻¹.", "The mean frequency is 266 cm⁻¹. By element it is 108 for Ba, 162 for Y, 217 for Cu and 347 for O. At 298 K the root-mean-square displacement along one axis, averaged over all directions, is 0.078 Å for Ba, 0.070 Å for Y, 0.072 Å for Cu and 0.091 Å for O. On a superlattice under 10 Å across they may be off by 5% or more, since it has few of the long waves on which they rest.", "The zero-point energy is 49.4 meV per atom, and the vibrational free energy, with it, is 13 meV per atom at 298 K, −92 at 600 K and −289 at 1000 K. At 298 K the entropy is 24.8 and the heat capacity at constant volume 21.3 J/(K·mol of atoms), which is 85% of 3R. These leave out anharmonicity, thermal expansion and the electrons' part.", "Along (ζ, 0, 0), ζ = 0: 0 (×3), 62, 76, 76, 78, 112, 116, 116, 135, 136, 141, 144, 152, 152, 169, 174, 188, 210, 220, 226, 266, 286, 320, 332, 336, 338, 347, 353, 373, 399, 467, 489, 522, 526, 543, 575, 580; ζ = 1/4*: 54, 70, 82, 87, 89, 103, 111, 120, 128, 138, 147, 150, 152, 158, 162, 163, 174, 210, 213, 218, 228, 273, 302, 303, 308, 323, 341, 345, 350, 367, 378, 400, 462, 488, 512, 520, 527, 542, 549; ζ = 1/2: 86, 91, 92, 93, 102, 107, 116, 123, 131, 139, 141, 160, 163, 166, 182, 187, 202, 208, 228, 264, 280, 287, 313, 318, 320, 333, 340, 346, 355, 369, 382, 440, 452, 478, 487, 495, 502, 513, 540.", "Along (0, ζ, 0), ζ = 0: as above; ζ = 1/4*: 59, 68, 78, 84, 94, 104, 113, 120, 134, 134, 152, 154, 156, 157, 162, 178, 191, 200, 205, 210, 231, 233, 278, 292, 328, 338, 343, 353, 368, 373, 378, 399, 445, 478, 484, 503, 538, 568, 576; ζ = 1/2: 82, 85, 86, 103, 107, 112, 119, 127, 132, 141, 152, 161, 166, 179, 188, 192, 202, 248, 251, 252, 258, 265, 276, 291, 327, 329, 340, 350, 361, 408, 409, 413, 420, 426, 441, 506, 532, 561, 572.", "Along (0, 0, ζ), ζ = 0: as above; ζ = 1/4*: 19, 21, 37, 54, 60, 82, 87, 98, 112, 126, 134, 136, 141, 142, 152, 156, 169, 174, 190, 210, 221, 230, 266, 286, 317, 332, 335, 338, 347, 354, 373, 402, 467, 489, 522, 526, 542, 575, 580; ζ = 1/2: 35, 39, 40, 44, 70, 71, 85, 92, 111, 130, 134, 136, 141, 142, 152, 158, 169, 173, 191, 210, 222, 235, 266, 286, 314, 332, 335, 337, 346, 354, 373, 405, 468, 489, 522, 526, 541, 576, 580."]}, "run_times": {"this_calculation": ["PBEsol single point (26 atoms, 25 k-points, spin-polarised): 24 s on 4 vCPUs (AMD EPYC).", "PBEsol single point, 2 runs (26 atoms, 243 k-points, spin-polarised): 38 to 92 s each on 16 vCPUs (AMD EPYC).", "PBEsol relaxation (26 atoms, 135 k-points, 6 steps): 24 s on 16 vCPUs (Intel Xeon).", "PBEsol single point, 74 runs: from 9 s (26 atoms, 243 k-points) to 9.4 min (52 atoms, 288 k-points) on 16 vCPUs, summing to 2.3 h.", "phonopy, phonon spectrum and thermal properties from given force constants (13 atoms): 3 s on 4 vCPUs (AMD EPYC).", "phonopy, phonon dispersion from given force constants (13 atoms): 2 s on 4 vCPUs (AMD EPYC).", "Together these used 37 vCPU-hours."]}}